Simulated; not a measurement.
{"material": "P6₃/mcm Ti₅Si₃(10-10) on R3m NiS(11-20)", "family": "joints between two conductors", "design": {"substrate": "NiS", "film": "Ti5Si3", "fit": 1}, "method": "One abrupt interface between two stoichiometric slabs in vacuum, at 0 K, with the film strained to the substrate. Indices are on the axes of each space group's standard setting. Each crystal was relaxed beforehand in r²SCAN+rVV10 in VASP. The learned potential PET-MAD ranked its faces and endings, and with D3 chose the arrangement, and but for magnetic metals and some other magnets set the film's thinning and inner displacements and each slab's far face, which DFT holds as they are. r²SCAN+rVV10 in our DFT code (PAW, 480 eV, dipole correction) relaxed up to 6 Å on each side of the interface, and the same atoms of each slab alone, for up to three pairs of endings. The values are those of the pair whose joined cell has the lowest energy in that DFT, once their unlike far faces are allowed for. The joined cells have the same atoms, and what one far face costs more than another is taken from single points of the same method, on slabs as wide as one repeat of the ending, which have those far faces, as the potential relaxed them, under the same top.", "check_against_measurements": {"summary": "The works were compared with published values for 30 pairs. The 6 pairs of solid elements, whose values rest on estimated surface energies, were 0.27 J/m² off (root mean square), but the 24 of a metal on a carbide, nitride or boride, mostly measured as liquid drops and then raised by 28% (the median by which the solid metals' calculated surface energies exceed their liquids' measured surface tensions), were 1.3 J/m² too high on average, and their differences hardly beat predicting none (1.15 against 1.26 J/m²). The work functions of 41 faces, nearly all of elements, were 0.31 eV off, and 0.11 eV too low on average. Works between other compounds, and the distance, are unchecked. About a fifth of the library was added after this comparison: most of its magnets, ordered alloys and semimetals, every crystal of over 24 atoms, and those with Pr, Nd or a noble gas.", "properties": {"work of separation": {"bar": "missed, with an error in a change of 1.18 J/m², against a bar of 0.45 and 1.44 for predicting no change", "least_change_taken_as_resolved": "1.45 J/m²"}, "contact potential": {"bar": "missed, with an error in a change of 0.41 eV, against a bar of 0.30 and 0.82 for predicting no change", "least_change_taken_as_resolved": "0.45 eV"}}}, "warnings": ["Nothing tests how far the two crystals would react in time, or whether this interface could be grown. Other faces, endings or oxygen contents can give very different values."], "caution": "Some of these results are doubtful; see the notes after them.", "substrate": {"formula": "NiS", "space_group": "R3m", "lattice_lengths_A": [9.471, 9.471, 3.118], "face": "(11-20)", "cells_in_the_ending": 1, "outer_planes_before_relaxing": "S, Ni at 0.3 Å, NiS at 1.6 Å, Ni at 2.8 Å", "on_the_relaxed_bare_face": "each element's outermost atom lies at a depth of 0.0 Å for S and 0.6 Å for Ni", "bare_work_function_eV": 5.5}, "film": {"formula": "Ti5Si3", "space_group": "P6_3/mcm", "lattice_lengths_A": [7.44, 7.44, 5.104], "face": "(10-10)", "cells_in_the_ending": 1, "outer_planes_before_relaxing": "Ti₂, Ti₂ at 0.5 Å, Si₂ at 0.9 Å, Si₂ at 2.3 Å", "on_the_relaxed_bare_face": "each element's outermost atom lies at a depth of 0.0 Å for Ti and 0.3 Å for Si", "note": "The lattice lengths are the unstrained crystal's, and the bare levels the strained film's.", "bare_work_function_eV": 3.73}, "fit": "3 cells of Ti₅Si₃(10-10) on 7 of NiS(11-20), with [1-210] along [1-105], in 119.3 Å² and 222 atoms; the film is strained by +3.4% and +1.4% in the plane and −1.1% along its normal", "values": {"work_of_separation_J_per_m2": 3.85, "shortest_distance_across_A": 2.22, "contact_potential_eV": -1.77}, "standard_errors": {}, "definitions": {"work_of_separation_J_per_m2": "The energy to part the interface into two relaxed slabs, with the film still strained.", "shortest_distance_across_A": "The shortest distance between an atom of the substrate and one of the film.", "contact_potential_eV": "The film's work function less the substrate's, on the bare faces that join."}, "search": ["the learned potential PET-MAD, with D3's dispersion, relaxed 72 placings of 9 pairs of endings, and has a work of separation of 4.11 J/m² for this one", "NiS ends, before relaxing and in one cell of its face, in S, Ni at 0.3 Å, NiS at 1.6 Å, Ni at 2.8 Å", "Ti₅Si₃ ends, before relaxing and in one cell of its face, in Ti₂, Ti₂ at 0.5 Å, Si₂ at 0.9 Å, Si₂ at 2.3 Å"], "other_endings": ["in the same DFT with NiS ending in Ni, S at 0.3 Å, S at 1.9 Å, Ni at 2.2 Å, which ranks 0.21 J/m² behind: contact potential −1.93 eV and work of separation 3.82 J/m², with a bare work function of 5.66 eV for NiS and Si–Ni nearest across (its joined cell's furthest atom, of S, moved 2.11 Å; less sure, for a rearranged joined cell, a rearranged bare slab and the start of a reaction or of mixing)", "in the same DFT with NiS ending in NiS, Ni at 1.2 Å, S at 1.6 Å, which ranks 0.38 J/m² behind: contact potential −1.64 eV and work of separation 3.45 J/m², with a bare work function of 5.37 eV for NiS and Si–Ni nearest across (its joined cell's furthest atom, of S, moved 1.44 Å; less sure, for a rearranged joined cell)"], "bonding": "shortest distance across 2.22 Å (Si–Ni, the film's atom first); contacts within 1.17 times their covalent radii and 0.7 Å of both atoms' shortest: Si–Ni 3.4 per nm² at 2.22–2.48 Å, Ti–S 20.1 per nm² at 2.29–2.51 Å, Ti–Ni 9.2 per nm² at 2.57–2.98 Å", "structure": {"cell_A": [[-5.196, -5.468, 0.0], [11.431, -10.937, 0.0], [0.0, 0.0, 38.4]], "symbols": "S Ni Ni S Ni S S Ni Ni S Ni S S Ni Ni S Ni S S Ni Ni S Ni S S Ni Ni S Ni S S Ni Ni S Ni S S Ni Ni S Ni S S Ni Ni S Ni S S Ni Ni S Ni S S Ni Ni S Ni S S Ni Ni S Ni S S Ni Ni S Ni S S Ni Ni S Ni S S Ni Ni S Ni S S Ni Ni S Ni S S Ni Ni S Ni S S Ni Ni S Ni S S Ni Ni S Ni S S Ni Ni S Ni S S Ni Ni S Ni S S Ni Ni S Ni S Ti Ti Si Si Ti Ti Ti Ti Si Si Si Si Ti Ti Ti Ti Ti Ti Si Si Ti Ti Ti Ti Si Si Si Si Ti Ti Ti Ti Ti Ti Si Si Ti Ti Ti Ti Si Si Si Si Ti Ti Ti Ti Ti Ti Si Si Ti Ti Ti Ti Si Si Si Si Ti Ti Ti Ti Ti Ti Si Si Ti Ti Ti Ti Si Si Si Si Ti Ti Ti Ti Ti Ti Si Si Ti Ti Ti Ti Si Si Si Si Ti Ti Ti Ti", "substrate_atoms": 126, "positions_from_the_learned_potential_A": [[-0.97, -4.79, 6.51], [-0.49, -0.76, 7.14], [-2.2, -4.09, 8.26], [9.37, -12.87, 8.06], [0.01, -0.67, 9.61], [-0.62, -4.52, 9.83], [8.76, -12.75, 11.41], [-1.04, -3.45, 11.76], [-1.04, -1.29, 13.0], [0.45, -4.57, 13.0], [-1.04, -3.45, 14.25], [8.87, -12.78, 14.64], [-0.78, -4.25, 16.33], [0.06, -0.62, 16.33], [-2.58, -3.67, 17.47], [10.02, -12.18, 18.96], [0.68, -0.84, 19.64], [0.33, -4.02, 19.52], [3.19, -10.26, 6.51], [3.67, -6.23, 7.14], [1.96, -9.56, 8.26], [2.1, -7.4, 8.06], [4.17, -6.14, 9.61], [3.54, -9.99, 9.83], [1.49, -7.28, 11.41], [3.11, -8.92, 11.76], [3.11, -6.76, 13.0], [4.6, -10.04, 13.0], [3.11, -8.92, 14.25], [1.45, -7.26, 14.65], [3.2, -9.37, 16.44], [4.81, -6.6, 16.63], [1.58, -9.57, 17.83], [1.53, -7.97, 19.42], [2.67, -6.15, 18.03], [4.91, -10.27, 19.35], [2.15, -4.79, 6.51], [-2.56, -6.23, 7.14], [0.92, -4.09, 8.26], [1.06, -1.93, 8.06], [-2.07, -6.14, 9.61], [2.5, -4.52, 9.83], [0.45, -1.81, 11.41], [2.08, -3.45, 11.76], [-3.12, -6.76, 13.0], [3.56, -4.57, 13.0], [2.08, -3.45, 14.25], [0.48, -1.83, 14.56], [2.49, -4.69, 16.27], [-2.09, -6.08, 16.46], [1.02, -3.85, 17.53], [1.4, -1.72, 17.73], [-2.13, -6.54, 18.97], [3.72, -4.12, 19.8], [-4.09, -4.79, 6.51], [7.83, -11.7, 7.14], [6.11, -15.03, 8.26], [6.25, -12.87, 8.06], [8.32, -11.6, 9.61], [-3.74, -4.52, 9.83], [5.64, -12.75, 11.41], [7.27, -14.39, 11.76], [7.27, -12.23, 13.0], [-2.67, -4.57, 13.0], [7.27, -14.39, 14.25], [5.71, -12.79, 14.57], [-3.74, -4.59, 15.97], [9.22, -12.18, 16.75], [6.28, -14.69, 17.35], [7.36, -12.81, 17.66], [7.8, -12.14, 19.68], [-2.63, -4.39, 19.53], [6.3, -10.26, 6.51], [1.59, -11.7, 7.14], [5.08, -9.56, 8.26], [5.21, -7.4, 8.06], [2.09, -11.6, 9.61], [6.66, -9.99, 9.83], [4.6, -7.28, 11.41], [6.23, -8.92, 11.76], [6.23, -6.76, 13.0], [7.72, -10.04, 13.0], [6.23, -8.92, 14.25], [4.69, -7.31, 14.59], [6.24, -9.9, 16.26], [2.32, -11.35, 16.32], [4.92, -8.88, 17.64], [4.5, -7.08, 18.79], [2.89, -13.1, 19.57], [8.02, -9.88, 19.21], [0.07, -10.26, 6.51], [0.55, -6.23, 7.14], [4.04, -4.09, 8.26], [-1.02, -7.4, 8.06], [1.05, -6.14, 9.61], [0.42, -9.99, 9.83], [-1.63, -7.28, 11.41], [-0.0, -8.92, 11.76], [-0.0, -6.76, 13.0], [1.49, -10.04, 13.0], [-0.0, -8.92, 14.25], [-1.64, -7.28, 14.6], [0.4, -10.17, 16.12], [0.79, -6.07, 16.44], [4.18, -4.06, 17.6], [-0.65, -7.27, 17.6], [0.35, -6.17, 19.36], [1.94, -11.04, 19.51], [9.42, -10.26, 6.51], [4.71, -11.7, 7.14], [8.19, -9.56, 8.26], [3.14, -12.87, 8.06], [5.2, -11.6, 9.61], [9.77, -9.99, 9.83], [2.52, -12.75, 11.41], [4.15, -14.39, 11.76], [4.15, -12.23, 13.0], [5.64, -15.51, 13.0], [4.15, -14.39, 14.25], [2.58, -12.67, 14.56], [9.71, -10.08, 16.25], [5.7, -12.03, 16.55], [7.99, -9.09, 17.2], [3.74, -12.61, 17.45], [5.32, -12.33, 19.0], [5.77, -14.52, 19.54], [-0.03, -5.46, 31.84], [-4.23, -6.06, 31.84], [-1.79, -7.32, 31.89], [-2.47, -4.2, 31.89], [2.07, -3.25, 30.31], [-1.13, -2.8, 30.31], [7.4, -14.87, 29.78], [-2.13, -5.76, 29.78], [0.54, -1.04, 29.43], [0.4, -5.01, 29.43], [-2.2, -7.75, 28.05], [-2.05, -3.77, 28.05], [9.99, -12.14, 27.68], [0.47, -3.02, 27.68], [-3.72, -5.52, 27.15], [-0.54, -6.0, 27.15], [2.7, -2.6, 25.57], [-1.75, -3.45, 25.56], [0.87, -4.55, 25.55], [0.11, -1.54, 25.57], [-0.54, -6.0, 23.98], [-3.7, -5.5, 24.04], [9.98, -12.14, 23.5], [0.44, -3.08, 23.41], [-2.11, -3.74, 23.09], [-2.21, -7.72, 23.1], [0.53, -5.22, 21.7], [0.52, -1.0, 21.86], [7.37, -14.85, 21.34], [-2.11, -5.77, 21.39], [-1.24, -2.76, 20.77], [1.95, -3.05, 20.86], [3.78, -9.1, 31.84], [-0.42, -9.7, 31.84], [2.02, -10.96, 31.89], [1.34, -7.84, 31.89], [5.88, -6.9, 30.31], [2.68, -6.44, 30.31], [-0.22, -7.58, 29.78], [1.68, -9.4, 29.78], [4.35, -4.69, 29.43], [4.21, -8.65, 29.43], [1.61, -11.4, 28.05], [1.76, -7.41, 28.05], [2.37, -4.85, 27.68], [4.28, -6.67, 27.68], [0.09, -9.16, 27.15], [3.27, -9.65, 27.15], [6.5, -6.24, 25.57], [2.05, -7.09, 25.54], [4.65, -8.18, 25.59], [3.89, -5.14, 25.57], [3.25, -9.63, 24.03], [0.1, -9.13, 24.01], [2.41, -4.81, 23.4], [4.26, -6.69, 23.49], [1.72, -7.36, 23.03], [1.62, -11.4, 23.08], [4.2, -8.65, 21.81], [4.61, -4.85, 21.83], [-0.29, -7.75, 21.24], [1.77, -9.41, 21.36], [2.86, -6.43, 20.7], [5.85, -6.95, 20.85], [7.59, -12.75, 31.84], [3.39, -13.35, 31.84], [5.83, -14.61, 31.89], [5.15, -11.49, 31.89], [9.69, -10.54, 30.31], [6.49, -10.09, 30.31], [3.59, -11.23, 29.78], [5.49, -13.05, 29.78], [8.16, -8.33, 29.43], [8.02, -12.3, 29.43], [5.42, -15.04, 28.05], [5.57, -11.06, 28.05], [6.18, -8.49, 27.68], [8.09, -10.31, 27.68], [3.9, -12.81, 27.15], [7.08, -13.29, 27.15], [10.31, -9.9, 25.57], [5.87, -10.72, 25.58], [8.45, -11.82, 25.58], [7.71, -8.79, 25.58], [7.03, -13.31, 24.07], [3.92, -12.76, 24.06], [6.17, -8.49, 23.49], [8.1, -10.27, 23.47], [5.56, -11.06, 23.11], [5.42, -15.06, 23.1], [7.97, -12.32, 21.89], [8.15, -8.2, 21.84], [3.68, -11.15, 21.23], [5.48, -13.04, 21.41], [6.52, -10.05, 20.94], [9.68, -10.57, 20.79]], "relaxed_positions_A": [[-0.97, -4.79, 6.51], [-0.49, -0.76, 7.14], [-2.2, -4.09, 8.26], [9.37, -12.87, 8.06], [0.01, -0.67, 9.61], [-0.62, -4.52, 9.83], [8.76, -12.75, 11.41], [-1.04, -3.45, 11.76], [-1.04, -1.29, 13.0], [0.45, -4.57, 13.0], [-1.04, -3.45, 14.25], [8.86, -12.77, 14.61], [-0.92, -4.12, 16.37], [0.01, -0.63, 16.39], [-2.69, -3.63, 17.53], [10.03, -12.31, 19.0], [0.73, -1.06, 19.68], [0.37, -4.11, 19.39], [3.19, -10.26, 6.51], [3.67, -6.23, 7.14], [1.96, -9.56, 8.26], [2.1, -7.4, 8.06], [4.17, -6.14, 9.61], [3.54, -9.99, 9.83], [1.49, -7.28, 11.41], [3.11, -8.92, 11.76], [3.11, -6.76, 13.0], [4.6, -10.04, 13.0], [3.11, -8.92, 14.25], [1.52, -7.28, 14.63], [3.21, -9.25, 16.5], [4.21, -6.33, 16.55], [1.63, -9.67, 17.87], [1.44, -8.23, 19.56], [2.71, -5.29, 18.62], [4.82, -10.24, 19.41], [2.15, -4.79, 6.51], [-2.56, -6.23, 7.14], [0.92, -4.09, 8.26], [1.06, -1.93, 8.06], [-2.07, -6.14, 9.61], [2.5, -4.52, 9.83], [0.45, -1.81, 11.41], [2.08, -3.45, 11.76], [-3.12, -6.76, 13.0], [3.56, -4.57, 13.0], [2.08, -3.45, 14.25], [0.47, -1.8, 14.57], [2.62, -4.54, 16.2], [-2.05, -6.01, 16.49], [0.99, -3.9, 17.38], [1.45, -1.76, 17.66], [-2.03, -6.85, 19.08], [3.67, -3.49, 19.47], [-4.09, -4.79, 6.51], [7.83, -11.7, 7.14], [6.11, -15.03, 8.26], [6.25, -12.87, 8.06], [8.32, -11.6, 9.61], [-3.74, -4.52, 9.83], [5.64, -12.75, 11.41], [7.27, -14.39, 11.76], [7.27, -12.23, 13.0], [-2.67, -4.57, 13.0], [7.27, -14.39, 14.25], [5.72, -12.78, 14.6], [-3.8, -4.6, 16.01], [9.17, -12.22, 16.72], [6.17, -14.69, 17.37], [7.28, -12.8, 17.66], [7.81, -12.31, 19.72], [-2.62, -4.67, 19.54], [6.3, -10.26, 6.51], [1.59, -11.7, 7.14], [5.08, -9.56, 8.26], [5.21, -7.4, 8.06], [2.09, -11.6, 9.61], [6.66, -9.99, 9.83], [4.6, -7.28, 11.41], [6.23, -8.92, 11.76], [6.23, -6.76, 13.0], [7.72, -10.04, 13.0], [6.23, -8.92, 14.25], [4.64, -7.28, 14.59], [6.19, -9.76, 16.36], [2.46, -11.33, 16.3], [4.85, -8.68, 17.75], [4.2, -6.91, 18.94], [2.83, -13.27, 19.64], [7.99, -10.03, 19.3], [0.07, -10.26, 6.51], [0.55, -6.23, 7.14], [4.04, -4.09, 8.26], [-1.02, -7.4, 8.06], [1.05, -6.14, 9.61], [0.42, -9.99, 9.83], [-1.63, -7.28, 11.41], [-0.0, -8.92, 11.76], [-0.0, -6.76, 13.0], [1.49, -10.04, 13.0], [-0.0, -8.92, 14.25], [-1.61, -7.24, 14.61], [0.5, -10.31, 16.09], [1.39, -6.22, 16.51], [4.38, -3.79, 17.41], [-0.37, -7.05, 17.45], [0.48, -6.24, 19.47], [1.86, -11.17, 19.53], [9.42, -10.26, 6.51], [4.71, -11.7, 7.14], [8.19, -9.56, 8.26], [3.14, -12.87, 8.06], [5.2, -11.6, 9.61], [9.77, -9.99, 9.83], [2.52, -12.75, 11.41], [4.15, -14.39, 11.76], [4.15, -12.23, 13.0], [5.64, -15.51, 13.0], [4.15, -14.39, 14.25], [2.59, -12.67, 14.57], [9.64, -10.1, 16.26], [5.65, -11.98, 16.57], [8.01, -9.09, 17.37], [3.75, -12.63, 17.48], [5.29, -12.33, 19.06], [5.72, -14.6, 19.58], [-0.08, -5.65, 31.96], [-4.29, -6.24, 31.96], [-1.84, -7.5, 32.01], [-2.52, -4.38, 32.01], [2.02, -3.44, 30.43], [-1.18, -2.98, 30.43], [7.34, -15.06, 29.9], [-2.18, -5.95, 29.9], [0.48, -1.23, 29.55], [0.35, -5.19, 29.55], [-2.26, -7.94, 28.17], [-2.11, -3.96, 28.17], [9.94, -12.33, 27.8], [0.42, -3.21, 27.8], [-3.77, -5.7, 27.27], [-0.59, -6.19, 27.27], [2.64, -2.81, 25.67], [-1.81, -3.62, 25.66], [0.79, -4.73, 25.66], [0.06, -1.72, 25.66], [-0.63, -6.2, 24.12], [-3.76, -5.69, 24.11], [9.95, -12.32, 23.56], [0.37, -3.29, 23.48], [-2.18, -3.89, 23.14], [-2.27, -7.93, 23.18], [0.43, -5.44, 21.82], [0.49, -1.22, 21.9], [7.33, -15.05, 21.35], [-2.17, -5.96, 21.49], [-1.25, -2.99, 20.78], [1.96, -3.43, 20.98], [3.73, -9.29, 31.96], [-0.48, -9.89, 31.96], [1.97, -11.15, 32.01], [1.29, -8.03, 32.01], [5.83, -7.09, 30.43], [2.63, -6.63, 30.43], [-0.28, -7.77, 29.9], [1.63, -9.59, 29.9], [4.29, -4.87, 29.55], [4.16, -8.84, 29.55], [1.55, -11.58, 28.17], [1.7, -7.6, 28.17], [2.32, -5.04, 27.8], [4.23, -6.86, 27.8], [0.04, -9.35, 27.27], [3.22, -9.83, 27.27], [6.44, -6.44, 25.67], [2.0, -7.28, 25.67], [4.6, -8.39, 25.7], [3.84, -5.33, 25.69], [3.18, -9.84, 24.16], [0.05, -9.35, 24.15], [2.34, -5.04, 23.51], [4.22, -6.87, 23.62], [1.66, -7.59, 23.15], [1.59, -11.63, 23.16], [4.09, -8.82, 21.93], [4.38, -4.96, 21.91], [-0.34, -7.92, 21.3], [1.64, -9.64, 21.46], [2.72, -6.77, 20.87], [5.74, -7.03, 20.87], [7.54, -12.94, 31.96], [3.34, -13.53, 31.96], [5.78, -14.8, 32.01], [5.1, -11.67, 32.01], [9.64, -10.73, 30.43], [6.44, -10.27, 30.43], [3.53, -11.42, 29.9], [5.44, -13.24, 29.9], [8.1, -8.52, 29.55], [7.97, -12.49, 29.55], [5.36, -15.23, 28.17], [5.51, -11.25, 28.17], [6.13, -8.68, 27.8], [8.04, -10.5, 27.8], [3.85, -12.99, 27.27], [7.03, -13.48, 27.27], [10.26, -10.1, 25.66], [5.82, -10.9, 25.68], [8.4, -12.0, 25.67], [7.67, -8.98, 25.68], [7.0, -13.47, 24.13], [3.89, -12.98, 24.14], [6.12, -8.68, 23.56], [8.05, -10.45, 23.53], [5.49, -11.22, 23.18], [5.4, -15.25, 23.16], [7.98, -12.52, 21.93], [8.07, -8.36, 21.89], [3.62, -11.32, 21.24], [5.45, -13.2, 21.47], [6.46, -10.25, 21.0], [9.68, -10.72, 20.84]], "largest_force_eV_per_A": 0.039}, "notes_on_the_results": {"warnings": ["The joined cell has rearranged, moving an atom of S in NiS by 2.3 Å, and another search could end elsewhere.", "The crystals have begun to react or mix, and the values include that. These atoms have lost at least half of their shortest bonds to their own crystal, and are bonded to the other: 4 S of NiS (from Ni to Ti).", "The comparison with measurements ranked the pairs of endings by their works of separation less the learned potential's costs of cutting their faces, and wasn't repeated with this ranking."]}, "run_times": ["structure search with the learned potential PET-MAD and D3 (222 atoms): 1,152 s on 16 vCPUs (AMD EPYC).", "r²SCAN+rVV10 relaxation of a slab in our DFT code, 7 runs (96 to 222 atoms): 269 to 2,350 s each on 16 vCPUs (Intel Xeon).", "r²SCAN+rVV10 single point of a slab in our DFT code, 7 runs (96 to 222 atoms): 83 to 607 s each on 16 vCPUs (Intel Xeon).", "r²SCAN+rVV10 single points of two or three slabs that differ in their far faces, for the ranking, in our DFT code, 2 runs (18 to 24 atoms): 62 to 122 s each on 16 vCPUs (Intel Xeon)."]}